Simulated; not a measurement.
{"formula": "Ba2Pd6AsP", "space_group": "R-3m", "property": "Bader charges", "method": {"name": "r²SCAN, with Bader's analysis of the density", "program": "our DFT code", "known_error": "In our tests on over 100 crystals, our DFT code's and VASP's mean charges of an element differed by 0.01 e in the median, and by about 0.3 e at most, in perchlorates, where our DFT code's match a calculation with all the electrons."}, "notes": ["A Bader charge is not an oxidation state: in a salt it's usually smaller, and in an alloy it also counts how the atoms share the space.", "Our own script averages the atoms' charges, and gives any maximum of the density on a bond between two like atoms of a non-metal or metalloid to those atoms.", "Electrons between the atoms, as in an electride, count as an atom's unless the density has a maximum there."], "structure": {"cell": {"a": 6.54, "c": 17.012}, "sites": [["Ba", "6c", 0, 0, 0.2828], ["Pd", "18h", 0.1442, 0.8558, 0.1115], ["As", "3a", 0, 0, 0], ["P", "3b", 0, 0, 0.5]], "relaxed_in": "r²SCAN", "starting_structure": "a calculated one from the Alexandria database"}, "values": {"mean_charges_e": {"Ba": 1.33, "Pd": -0.36, "As": -0.31, "P": -0.19}, "mean_basin_volumes_Å3": {"Ba": 25.7, "Pd": 20.7, "As": 19.4, "P": 14.9}}, "ground_state": {"method": "r²SCAN", "program": "our DFT code", "energy_above_hull_meV_per_atom": 28, "magnetic_order": "none"}, "run_times": {"this_property": ["Our DFT code, r²SCAN single point with Bader charges (10 atoms, 432 k-points): 28 s on 4 vCPUs (AMD EPYC)."]}}